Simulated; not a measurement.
{"material": "amorphous Si₆₉Al₃₁ oxynitride with 40% N", "nominal_atomic_percent": {"Al": 12.22, "N": 24.24, "O": 36.35, "Si": 27.19}, "how_its_cells_were_made": "The learned potential PET-MAD-S 1.6 cooled 6 melts of about 99 atoms (starting temperature 3500 to 4400 K) at 77 to 97 K/ps, with its pressure corrected to DFT's, to 45% of their starting temperature, and then to 300 K in a few ps. VASP, in r²SCAN+rVV10 without spin, then relaxed each glass's atoms and volume at 0 K. Springs kept the hot anions from pairing. So fast a quench leaves more disorder than a real glass has, and the composition may really crystallise or unmix.", "cell": "Number 4 of 6. One cell's values scatter about the glass's.", "atoms_in_the_cell": {"Al": 12, "N": 24, "O": 36, "Si": 27}, "structure": {"method": "A learned potential's quench, last relaxed in r²SCAN+rVV10 by our DFT code.", "cubic_cell_side_angstrom": 10.55, "positions_angstrom": {"Al": [[6.37, 10.46, 4.24], [1.08, 0.53, 4.48], [3.81, 10.49, 10.16], [6.94, 5.89, 6.42], [5.91, 4.02, 8.35], [4.87, 6.9, 0.48], [7.61, 8.59, 6.77], [9.95, 1.48, 10.37], [6.26, 2.56, 2.76], [4.57, 4.51, 4.72], [0.58, 2.43, 2.14], [7.48, 10.39, 10.11]], "N": [[8.9, 5.26, 4.26], [4.22, 7.64, 2.06], [0.67, 8.52, 1.11], [4.18, 8.04, 7.26], [3.71, 1.76, 9.64], [1.61, 6.76, 3.03], [0.54, 5.87, 10.31], [6.14, 3.27, 9.99], [2.97, 0.07, 1.32], [10.34, 8.12, 8.77], [3.31, 5.8, 0.6], [1.21, 1.82, 6.03], [9.47, 8.81, 6.58], [1.77, 8.43, 6.78], [4.81, 2.15, 1.72], [2.03, 1.95, 3.44], [1.1, 4.46, 4.62], [7.89, 2.38, 5.67], [9.68, 2.75, 3.32], [1.28, 9.68, 3.28], [9.72, 8.09, 3.9], [7.44, 3.73, 2.0], [3.77, 8.89, 4.64], [9.78, 0.38, 4.6]], "O": [[7.34, 9.07, 0.7], [7.79, 9.71, 8.25], [7.75, 7.13, 5.46], [2.21, 2.7, 1.03], [5.71, 0.43, 10.23], [9.37, 10.42, 9.83], [0.11, 0.07, 7.68], [5.56, 0.81, 5.46], [7.36, 1.22, 3.43], [7.55, 4.47, 7.44], [10.44, 3.15, 0.55], [2.41, 6.85, 8.85], [7.57, 9.55, 5.16], [5.13, 5.57, 8.39], [9.92, 4.04, 6.49], [5.57, 9.85, 2.87], [1.02, 1.9, 9.14], [3.37, 3.5, 5.43], [0.33, 0.82, 1.27], [4.97, 7.95, 9.65], [6.76, 7.28, 7.61], [0.03, 6.42, 6.2], [2.74, 9.52, 9.24], [5.56, 2.89, 7.08], [8.17, 1.78, 0.13], [6.52, 6.44, 0.55], [5.59, 5.58, 5.51], [8.58, 4.44, 10.13], [9.78, 5.1, 1.91], [9.42, 2.25, 7.98], [2.87, 6.37, 5.52], [9.02, 7.16, 0.45], [5.7, 3.16, 4.34], [3.49, 5.21, 3.35], [7.54, 7.22, 2.71], [2.32, 4.15, 9.26]], "Si": [[2.75, 8.31, 8.21], [7.58, 7.53, 1.08], [10.24, 5.08, 5.34], [9.98, 4.75, 0.35], [6.13, 2.27, 5.74], [5.14, 2.03, 10.52], [3.19, 1.66, 2.01], [9.26, 9.4, 4.96], [1.36, 10.05, 1.6], [0.6, 8.17, 2.89], [5.22, 7.18, 8.25], [1.96, 2.96, 4.98], [9.53, 9.63, 8.34], [2.19, 5.65, 9.9], [3.21, 7.96, 5.85], [4.37, 8.85, 3.16], [0.41, 1.62, 7.53], [2.13, 5.72, 4.27], [0.22, 7.79, 7.07], [10.48, 7.53, 10.4], [2.34, 2.66, 9.87], [7.58, 3.37, 0.32], [8.46, 6.91, 3.99], [3.07, 6.42, 2.13], [8.85, 4.18, 2.88], [8.61, 3.25, 6.94], [8.77, 1.69, 4.28]]}}, "density": {"method": "The volume that VASP's r²SCAN+rVV10 gave after the learned potential's quench.", "known_error": "It was 4% from the measured density (root mean square) in 45 oxide glasses and dense films.", "g_per_cm3": 2.82}, "thermal_conductivity": {"method": "Calculated by the harmonic theory of Allen and Feldman, in r²SCAN+rVV10 without spin, by our plane-wave PAW DFT code. That relaxed the cell's atoms again at its volume, to 0.003 eV/Å, and found its force constants by perturbation theory, at 500 eV and Γ. They were interpolated to 4×4×4 wavevectors, with the long-ranged forces of the Born charges. A mode's diffusivity sums its couplings to the others by the heat flux, and we gave that sum's delta function a Gaussian's standard deviation of 1.7 meV, which is four spacings of the lower half of the modes. The modes have Bose–Einstein statistics, and the structure is frozen at every temperature. Anharmonicity, the long free paths of sound waves, any electrons' heat and a film's interfaces are left out.", "known_error": "It usually reads low, and it failed its check on films. For about 55 bulk oxide glasses at room temperature, it gave a median 0.8 of the measured value, and 0.65 to 1.1 for eight in ten. About a quarter of those were measured as diffusivities, which we multiplied by our own heat capacities. For 19 oxide and nitride films the median was 0.8 too, but that range was 0.5 to 1.6, and it predicted the changes between one laboratory's films no better than assuming none. In–Zn and In–Ga–Zn oxides read 0.45 to 0.75, and no oxide of Hf or Zr could be checked. Other temperatures are nearly unchecked, and the cold values can be much lower still, as Si₃N₄'s was at 100 K.", "at_300_k_w_per_m_k": 1.18, "along_x_y_and_z_at_300_k_w_per_m_k": [1.18, 1.18, 1.18], "by_temperature_w_per_m_k": {"100 K": 0.464, "150 K": 0.725, "200 K": 0.923, "250 K": 1.07, "300 K": 1.18, "400 K": 1.33, "500 K": 1.42, "600 K": 1.48}}, "dielectric_response": {"method": "Perturbation theory in r²SCAN+rVV10 by our DFT code, on a shifted 2×2×2 mesh, with the ions' part from the harmonic modes at Γ. One soft mode can dominate that part in a cell.", "known_error": "These weren't themselves checked against measurements. In 356 oxide cells both constants were a median 2% above those of a method in VASP, whose static constant erred by about 25% against measured oxides. That one was 1.6 to 1.8 times too high for five of nine films with much La or Zr, and only 0.4 to 0.6 of the four highest measured constants, those of Nb₂O₅, SrTa₂O₆, LaLuO₃ and a bismuth borate.", "electronic_dielectric_constant": 3.07, "static_dielectric_constant": 7.06, "mean_born_charges_e": {"Al": 2.84, "N": -2.2, "O": -1.86, "Si": 3.17}}, "run_times": ["r²SCAN+rVV10 relaxation, perturbation theory with a field and Allen–Feldman sums in our DFT code (99 atoms): 299 s on 16 vCPUs (AMD EPYC)."]}